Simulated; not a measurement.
{"formula": "Co5Ni6Pt", "space_group": "Cmmm", "property": "Bader charges", "method": {"name": "r²SCAN, with Bader's analysis of the density", "program": "our DFT code", "known_error": "In our tests on over 100 crystals, our DFT code's and VASP's mean charges of an element differed by 0.01 e in the median, and by about 0.3 e at most, in perchlorates, where our DFT code's match a calculation with all the electrons."}, "notes": ["Sites are numbered by element in the order of the structure's list, and are given only where an element's atoms differ by 0.05 e or more.", "A Bader charge is not an oxidation state: in a salt it's usually smaller, and in an alloy it also counts how the atoms share the space.", "Our own script averages the atoms' charges, and gives any maximum of the density on a bond between two like atoms of a non-metal or metalloid to those atoms.", "Electrons between the atoms, as in an electride, count as an atom's unless the density has a maximum there.", "The values leave out spin–orbit coupling.", "The remaining notes are on the crystal's structure and ground state.", "r²SCAN puts the magnetic metals Cr, Fe and Co too low in energy beside many of their compounds, so one that has been made can seem unstable, most of all where that element is among its competing phases.", "r²SCAN can give a metal moments that are too large, or that the real one lacks, and can choose the wrong order."], "structure": {"cell": {"a": 3.5, "b": 10.478, "c": 7.254}, "sites": [["Co", "2a", 0, 0, 0], ["Co", "4i", 0, 0.334, 0], ["Co", "4j", 0, 0.3243, 0.5], ["Ni", "4l", 0, 0.5, 0.2418], ["Ni", "8n", 0, 0.1686, 0.2442], ["Pt", "2d", 0, 0, 0.5]], "relaxed_in": "r²SCAN", "starting_structure": "a calculated one from the Alexandria database"}, "values": {"mean_charges_e": {"Co": 0.2, "Ni": -0.04, "Pt": -0.76}, "charges_of_unlike_sites_e": {"Co1": 0.13, "Co2": 0.16, "Co3": 0.28, "Ni1": 0.0, "Ni2": -0.06}, "mean_basin_volumes_Å3": {"Co": 10.4, "Ni": 10.7, "Pt": 16.6}}, "ground_state": {"method": "r²SCAN", "program": "our DFT code", "energy_above_hull_meV_per_atom": 22, "magnetic_order": "ferromagnetic"}, "run_times": {"this_property": ["Our DFT code, r²SCAN single point with Bader charges (12 atoms, 750 k-points, spin-polarised): 80 s on 16 vCPUs (AMD EPYC)."]}}